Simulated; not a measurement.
{"material": "amorphous SiO₂/largely crystalline HfO₂ with an oxide layer of 75% Gd and 25% Ba", "family": "dipole layers between amorphous silica and largely crystalline hafnia", "design": {"dopant": "Ba", "codopant": "Gd", "share": 75}, "added_cations_1e14_per_cm2": {"Ba": 1.81, "Gd": 5.44}, "method": "Learned potentials made this structure. NEP89 quenched the two films, and PET-MAD relaxed them, and then, with every mass set to 25 u, melted the middle of the stack at 5000 K, held it at 3200 K for 4.5 ps, cooled it to 1400 K in 9 ps and then to 100 K, and relaxed it. r²SCAN in VASP at 420 eV (PAW, Γ point, dipole correction) then relaxed it for up to 12 steps, towards 0.12 eV/Å. Atoms tagged 0 stayed where the potentials put them, and those tagged 2 moved as one body. A threshold shift is the vacuum step of a blank, which is the same stack with a layer of HfO₂, less this stack's. The learned potential is poor for open 4f shells, so it melted Y in place of Gd, and only the DFT relaxation tells the two apart. There Gd is trivalent, with its 4f electrons held in the core, so their levels are left out of the gap. Our DFT code has no PAW file of Eu, Gd or Yb with 4f in the core, so VASP calculated these cells. The undoped ones are our DFT code's.", "check_against_measurements": "This method missed its check: for six elements, differences between mean shifts were 0.32 V off, where 0.25 was allowed and predicting no change gives 0.44. That supports a large change's direction, and not its size. The other quantities are unchecked. No measured shift was compared for Ba. Measured with Gd alone, in other stacks: about −0.35 V from a cap of unknown dose, though +0.11 V without the gate's silicon overlayer (Caraveo-Frescas et al., Applied Physics Letters, 2012).", "limits": "There is no silicon channel, gate metal or fixed charge, and the layer was put at the interface by hand. The potentials have no explicit long-range electrostatics. PET-MAD's energies favour large dipoles more than r²SCAN's do, so it probably exaggerates differences between layers. The slab's free faces can set its gap. The melt's height is fixed by an assumed volume for each oxide, which the added thickness mostly repeats.", "note": "This is one small glass. Its step scatters from glass to glass by 0.6 to 1.2 V, depending on the layer, so only the mean of many is a prediction. A state's shares are of its weight inside VASP's PAW spheres, and another division would give other shares.", "zero_of_the_shifts": "The blank only adds HfO₂ to HfO₂, which should shift nothing, yet its vacuum step lies 0.26 ± 0.05 V from that of the stack with no layer, for an unknown cause. So the zero of these shifts is unsure by about that much, and those from the blank were mostly more negative than the measured ones.", "threshold_shift_of_all_cells_V": {"mean": -0.857, "standard_error": 0.074, "cells": 128, "mean_from_the_stack_with_no_layer": -0.592}, "r2SCAN": {"vacuum_step_hafnia_less_silica_eV": -0.667, "slab_gap_eV": 4.469, "highest_filled_state_shares": {"O": 0.95, "Si": 0.0, "Hf": 0.01, "Ba": 0.0, "Gd": 0.04}, "lowest_empty_state_shares": {"O": 0.15, "Si": 0.0, "Hf": 0.85, "Ba": 0.0, "Gd": 0.0}, "threshold_shift_V": -1.013, "largest_force_left_eV_per_angstrom": 0.288, "dopants": {"Ba": {"effective_coordination_number": 4.37, "oxygen_bond_angstrom": 2.686, "share_of_its_oxygens_on_Si": 0.73, "share_of_its_oxygens_on_Hf": 0.36}, "Gd": {"effective_coordination_number": 5.04, "oxygen_bond_angstrom": 2.269, "share_of_its_oxygens_on_Si": 0.62, "share_of_its_oxygens_on_Hf": 0.38}}, "Si_O_Si_bridges": 40, "oxygens_on_one_Si": 16, "O_O_bonds": 0}, "structure_from_the_learned_potentials": {"cell_angstrom": [10.5, 10.5, 30.0], "elements": "O O Si O O Si O Si Si O O O Si O O O O O O O O O O Si O O O O O Si Si O Si Si O O O O Si O O O O Si Si O Si Si Si O O Si Si O Si O O O Si O O O Si O Si O O Si O O O Si O O Hf O O O Hf O Hf O O O O O O Hf O O Hf O O O O O Hf O Hf O Hf O Hf O Hf Hf O Hf Hf Hf O Hf O O Hf O O Hf O Hf O Hf O O O O O O O O Hf Hf O Hf O O O O Hf O Hf O O O Ba Gd O O O O O O O Gd Gd O Gd O Gd Ba Gd O O", "tags": "1011100100000111101111000110011001011110001000101000001011010010000110101212212112111221121111211222112222122221212121221122122111121112222112121111111111111111111", "positions_angstrom": [[6.754, 7.346, 11.501], [4.267, 9.809, 9.064], [4.682, 1.004, 11.274], [4.276, 1.702, 12.729], [10.249, 9.125, 13.096], [1.011, 0.326, 7.017], [6.202, 9.382, 7.144], [8.971, 10.066, 12.946], [4.406, 6.244, 7.486], [1.91, 1.123, 5.916], [3.037, 5.492, 7.876], [6.726, 3.792, 5.456], [10.164, 8.204, 6.904], [1.064, 6.421, 10.376], [8.017, 9.985, 14.225], [4.835, 10.022, 12.068], [8.024, 2.951, 11.913], [7.624, 4.59, 7.874], [2.353, 9.076, 10.744], [6.192, 8.005, 16.08], [6.444, 0.616, 16.951], [3.325, 1.061, 10.382], [8.337, 10.475, 8.134], [10.288, 6.881, 9.446], [7.386, 8.302, 9.183], [2.036, 4.081, 9.654], [8.242, 9.582, 11.506], [5.408, 3.419, 7.738], [9.9, 5.67, 8.44], [5.171, 1.19, 16.114], [5.054, 7.09, 15.285], [10.489, 1.35, 7.722], [3.357, 1.663, 6.442], [2.175, 5.254, 10.798], [8.288, 2.269, 6.803], [1.907, 4.467, 12.198], [3.546, 6.061, 11.029], [2.645, 10.002, 13.651], [7.901, 8.158, 10.755], [9.252, 4.658, 5.952], [2.946, 2.609, 7.723], [0.332, 9.541, 6.291], [9.561, 1.129, 12.84], [2.288, 4.052, 8.052], [7.985, 3.82, 6.484], [8.599, 2.178, 9.438], [7.399, 2.49, 10.521], [4.647, 9.438, 7.523], [2.777, 10.158, 9.649], [0.233, 6.815, 6.269], [1.908, 10.267, 8.241], [6.268, 4.406, 8.727], [8.918, 1.454, 8.041], [4.84, 5.424, 6.12], [1.031, 4.744, 13.564], [10.433, 8.205, 8.518], [3.855, 1.034, 17.069], [6.534, 3.842, 10.178], [7.622, 9.087, 7.798], [9.228, 7.227, 10.609], [4.16, 0.255, 6.67], [5.475, 5.844, 8.694], [9.064, 2.641, 13.162], [4.175, 7.852, 7.276], [10.364, 5.351, 6.908], [8.543, 8.26, 6.745], [1.026, 4.237, 7.05], [4.063, 0.156, 13.466], [5.894, 5.656, 15.319], [4.233, 2.712, 5.526], [6.141, 1.425, 10.678], [5.255, 3.833, 6.141], [0.323, 2.565, 18.797], [6.628, 0.776, 24.484], [6.828, 2.518, 20.404], [6.631, 4.276, 24.493], [1.376, 0.774, 24.484], [8.056, 7.824, 20.608], [2.672, 9.517, 24.115], [0.302, 9.544, 18.888], [6.919, 6.002, 20.461], [9.398, 2.524, 22.724], [5.51, 0.734, 20.837], [8.197, 2.489, 18.815], [5.31, 2.548, 18.967], [9.069, 7.776, 24.536], [6.676, 6.023, 22.532], [4.259, 4.352, 18.995], [5.511, 4.343, 20.86], [6.672, 9.526, 22.526], [1.612, 6.032, 20.351], [0.302, 0.787, 20.846], [2.804, 7.764, 20.716], [5.506, 7.669, 20.882], [6.677, 2.533, 22.53], [0.42, 5.929, 18.666], [9.405, 4.27, 19.018], [1.424, 6.02, 22.532], [2.674, 2.52, 24.118], [6.628, 7.777, 24.485], [6.975, 9.547, 20.43], [8.026, 4.228, 20.58], [7.924, 9.523, 24.11], [4.144, 9.519, 22.724], [0.01, 0.774, 23.01], [7.925, 2.522, 24.114], [3.704, 6.946, 16.201], [7.925, 6.023, 24.117], [2.673, 6.018, 24.119], [0.01, 7.773, 23.011], [3.818, 7.77, 24.542], [4.41, 0.571, 18.985], [3.822, 4.268, 24.544], [5.59, 9.385, 18.956], [5.258, 7.77, 23.014], [0.3, 7.718, 20.764], [4.147, 6.021, 22.731], [9.468, 0.76, 19.028], [1.376, 7.77, 24.487], [0.013, 4.274, 23.014], [2.785, 4.148, 20.368], [1.661, 9.529, 20.344], [9.069, 0.771, 24.535], [9.396, 9.524, 22.718], [5.675, 5.993, 18.733], [3.817, 0.765, 24.537], [1.427, 2.53, 22.531], [0.946, 6.351, 13.708], [0.256, 4.325, 20.838], [9.347, 0.855, 16.976], [4.252, 7.77, 19.276], [5.264, 4.273, 23.018], [3.063, 6.165, 18.816], [1.487, 2.563, 20.45], [5.604, 2.684, 15.732], [4.149, 2.523, 22.73], [1.423, 9.521, 22.528], [9.072, 4.271, 24.538], [5.258, 0.771, 23.012], [8.336, 6.063, 18.977], [9.466, 7.848, 19.026], [1.38, 4.273, 24.492], [8.274, 9.564, 18.78], [9.397, 6.023, 22.728], [1.506, 1.934, 16.275], [7.808, 2.448, 16.52], [1.657, 4.202, 14.983], [8.74, 4.375, 17.075], [8.947, 7.7, 17.042], [4.622, 7.462, 13.75], [8.047, 0.791, 20.602], [3.101, 9.401, 18.859], [10.215, 3.774, 13.256], [4.731, 7.745, 11.638], [1.505, 8.267, 12.722], [3.041, 3.881, 17.51], [7.386, 6.162, 16.918], [2.775, 1.03, 20.105], [7.864, 9.511, 16.293], [5.712, 3.968, 13.514], [2.114, 5.644, 16.696], [4.928, 0.242, 14.804], [8.121, 2.8, 14.437]]}, "structure_after_r2SCAN": {"cell_angstrom": [10.5, 10.5, 30.0], "elements": "O O Si O O Si O Si Si O O O Si O O O O O O O O O O Si O O O O O Si Si O Si Si O O O O Si O O O O Si Si O Si Si Si O O Si Si O Si O O O Si O O O Si O Si O O Si O O O Si O O Hf O O O Hf O Hf O O O O O O Hf O O Hf O O O O O Hf O Hf O Hf O Hf O Hf Hf O Hf Hf Hf O Hf O O Hf O O Hf O Hf O Hf O O O O O O O O Hf Hf O Hf O O O O Hf O Hf O O O Ba Gd O O O O O O O Gd Gd O Gd O Gd Ba Gd O O", "tags": "1011100100000111101111000110011001011110001000101000001011010010000110101212212112111221121111211222112222122221212121221122122111121112222112121111111111111111111", "positions_angstrom": [[6.705, 7.501, 11.542], [4.267, 9.809, 9.064], [4.604, 1.031, 11.058], [4.258, 1.796, 12.483], [10.199, 9.207, 13.22], [1.011, 0.326, 7.017], [6.202, 9.382, 7.144], [8.953, 10.155, 12.899], [4.406, 6.244, 7.486], [1.91, 1.123, 5.916], [3.037, 5.492, 7.876], [6.726, 3.792, 5.456], [10.164, 8.204, 6.904], [1.088, 6.436, 10.338], [7.778, 10.154, 13.977], [4.714, 10.085, 11.892], [7.705, 2.596, 11.9], [7.624, 4.59, 7.874], [2.371, 9.008, 10.7], [5.511, 8.125, 15.708], [5.872, 0.782, 16.845], [3.19, 1.084, 10.258], [8.337, 10.475, 8.134], [10.288, 6.881, 9.446], [7.386, 8.302, 9.183], [1.984, 4.053, 9.639], [8.37, 9.642, 11.396], [5.408, 3.419, 7.738], [9.9, 5.67, 8.44], [4.721, 1.317, 15.836], [4.356, 7.243, 14.93], [10.489, 1.35, 7.722], [3.357, 1.663, 6.442], [2.17, 5.244, 10.748], [8.288, 2.269, 6.803], [1.882, 4.579, 12.197], [3.625, 5.915, 10.867], [2.436, 10.316, 13.438], [7.914, 8.196, 10.76], [9.252, 4.658, 5.952], [2.946, 2.609, 7.723], [0.332, 9.541, 6.291], [9.604, 1.214, 12.859], [2.288, 4.052, 8.052], [7.985, 3.82, 6.484], [8.599, 2.178, 9.438], [7.289, 2.383, 10.403], [4.647, 9.438, 7.523], [2.736, 10.132, 9.627], [0.233, 6.815, 6.269], [1.908, 10.267, 8.241], [6.268, 4.406, 8.727], [8.918, 1.454, 8.041], [4.84, 5.424, 6.12], [0.7, 4.74, 13.342], [10.433, 8.205, 8.518], [3.311, 1.12, 16.615], [6.524, 3.827, 10.171], [7.622, 9.087, 7.798], [9.203, 7.199, 10.598], [4.16, 0.255, 6.67], [5.475, 5.844, 8.694], [8.945, 2.7, 12.971], [4.175, 7.852, 7.276], [10.364, 5.351, 6.908], [8.543, 8.26, 6.745], [1.026, 4.237, 7.05], [3.926, 0.274, 13.245], [5.17, 5.809, 14.864], [4.233, 2.712, 5.526], [6.001, 1.367, 10.3], [5.255, 3.833, 6.141], [-0.32, 2.638, 18.405], [5.939, 0.835, 24.044], [6.164, 2.592, 19.994], [5.942, 4.334, 24.054], [0.687, 0.833, 24.045], [7.354, 7.896, 20.228], [1.983, 9.575, 23.676], [-0.338, 9.589, 18.504], [6.232, 6.073, 20.052], [8.709, 2.582, 22.285], [4.824, 0.782, 20.4], [7.605, 2.565, 18.492], [4.647, 2.634, 18.586], [8.38, 7.834, 24.097], [5.987, 6.081, 22.092], [3.594, 4.431, 18.608], [4.83, 4.422, 20.449], [5.984, 9.584, 22.087], [0.956, 6.103, 19.939], [-0.356, 0.854, 20.43], [2.113, 7.858, 20.258], [4.802, 7.724, 20.451], [5.988, 2.591, 22.09], [-0.218, 5.974, 18.268], [8.766, 4.354, 18.693], [0.735, 6.079, 22.092], [1.986, 2.578, 23.678], [5.939, 7.836, 24.046], [6.289, 9.611, 20.018], [7.328, 4.304, 20.195], [7.235, 9.581, 23.671], [3.455, 9.577, 22.285], [-0.679, 0.832, 22.571], [7.236, 2.58, 23.675], [2.989, 7.112, 15.809], [7.236, 6.081, 23.678], [1.984, 6.076, 23.68], [-0.679, 7.831, 22.572], [3.129, 7.828, 24.102], [3.785, 0.636, 18.558], [3.134, 4.327, 24.104], [4.932, 9.425, 18.526], [4.57, 7.829, 22.575], [-0.387, 7.752, 20.36], [3.458, 6.079, 22.292], [8.824, 0.823, 18.709], [0.687, 7.828, 24.048], [-0.676, 4.332, 22.575], [2.1, 4.218, 19.953], [1.024, 9.622, 19.916], [8.38, 0.829, 24.096], [8.707, 9.583, 22.279], [5.026, 6.056, 18.306], [3.128, 0.823, 24.098], [0.738, 2.588, 22.091], [0.677, 6.317, 13.738], [-0.418, 4.39, 20.43], [8.783, 0.867, 16.678], [3.571, 7.845, 18.839], [4.575, 4.331, 22.579], [2.416, 6.225, 18.423], [0.842, 2.633, 20.027], [5.209, 2.758, 15.311], [3.46, 2.581, 22.291], [0.734, 9.58, 22.088], [8.383, 4.33, 24.098], [4.569, 0.829, 22.572], [7.697, 6.144, 18.641], [8.794, 7.916, 18.687], [0.691, 4.331, 24.053], [7.641, 9.627, 18.436], [8.708, 6.082, 22.288], [0.859, 1.718, 15.871], [7.36, 2.524, 16.205], [0.997, 3.988, 14.751], [8.114, 4.498, 16.775], [8.286, 7.772, 16.697], [3.909, 7.728, 13.398], [7.351, 0.854, 20.22], [2.458, 9.496, 18.426], [9.939, 3.938, 12.597], [4.608, 7.8, 11.309], [1.516, 8.293, 12.856], [2.45, 3.938, 17.116], [6.726, 6.232, 16.544], [2.107, 1.109, 19.632], [7.22, 9.602, 15.991], [5.471, 4.109, 13.122], [1.389, 5.671, 16.299], [4.799, 0.257, 14.577], [8.155, 3.068, 14.292]]}, "run_times": ["melt and quench of 2 cells with the learned potential PET-MAD, 64 runs (163 atoms): 2,073 to 5,103 s each on 4 vCPUs (AMD EPYC, Intel Xeon).", "r²SCAN relaxation in VASP, 128 runs (163 atoms): 1,079 to 4,768 s each on 16 vCPUs (AMD EPYC, Intel Xeon).", "HSE06 single point in VASP, 4 runs (163 atoms): 1,829 to 2,457 s each on 16 vCPUs (AMD EPYC, Intel Xeon)."]}